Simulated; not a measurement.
{"formula": "La6IrP2S3", "space_group": "C2/m", "property": "plasma frequency and Fermi velocity", "method": {"name": "r²SCAN+rVV10", "program": "The DFT code and BoltzTraP2 26.3.1", "known_error": "In our tests on 28 metals, its plasma frequencies missed the measured ones by 13% in the median and were mostly too high, most of all in the magnets Fe and FeSn, at 1.7 and 2.6 times the measured."}, "notes": ["BoltzTraP2 interpolated the bands from 4483 irreducible k-points. The sums over the Fermi surface are at 300 K, without spin–orbit coupling. The plasma frequency is Drude's, unscreened. All electrons are taken to have one mean free path λ, which isn't calculated. Correlations that make electrons heavier are left out."], "values": {"plasma_frequency_eV": 2.17, "rms_fermi_velocity_1e5_m_per_s": 3.22, "resistivity_times_mean_free_path_1e-16_ohm_m2": 37.7, "lowest_plasma_frequency_eV": 1.46, "highest_plasma_frequency_eV": 2.62, "resistivity_times_mean_free_path_along_best_axis_1e-16_ohm_m2": 25.4, "resistivity_times_mean_free_path_along_worst_axis_1e-16_ohm_m2": 74.0}, "structure": {"cell": {"a": 18.281, "b": 4.191, "c": 8.495, "beta": 103.32}, "sites": [["La", "4i", 0.1612, 0, 0.0853], ["La", "4i", 0.1685, 0, 0.5817], ["La", "4i", 0.4996, 0, 0.7561], ["Ir", "2a", 0, 0, 0], ["P", "4i", 0.3339, 0, 0.6642], ["S", "2c", 0, 0, 0.5], ["S", "4i", 0.3306, 0, 0.166]], "relaxed_in": "r²SCAN+rVV10", "starting_structure": "a calculated one from the Alexandria database"}, "ground_state": {"method": "r²SCAN+rVV10", "program": "dft", "energy_above_hull_meV_per_atom": 38, "magnetic_order": "none"}, "notes_on_the_results": {"notes": ["The plasma frequency is 2.62 eV along b, 2.25 at 2° from c and 1.46 at 2° from the normal to the bc plane, with a root mean square of 2.17. On their own k-mesh, these sums have 0.46 states per eV and atom at the Fermi level.", "The resistivity times λ is 25.4 × 10⁻¹⁶ Ω m² along b, 37.4 at 5° from c and 74.0 at 5° from the normal to the bc plane, with a harmonic mean of 37.7."]}, "run_times": {"this_property": ["r²SCAN+rVV10 single point with band energies, 11 runs (12 atoms, 160 k-points): from 11 s (bands at 205 k-points) to 1.8 min (bands at 1,494 k-points) on 16 vCPUs, summing to 8.7 min.", "BoltzTraP2, band interpolation and Boltzmann transport, 4 runs (12 atoms, 4 bands): from 2 s (80 irreducible k-points) to 9 s (1,453 irreducible k-points) on 4 vCPUs (AMD EPYC), summing to 16 s.", "BoltzTraP2, band interpolation and Boltzmann transport (12 atoms, 4 bands, 4,483 irreducible k-points): 51 s on 32 vCPUs (AMD EPYC).", "Together these used 2.8 vCPU-hours."]}}